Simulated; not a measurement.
{"reaction": "SbH2(NEt2) → SbH2(NHEt) + C2H4", "what": "Loss of an alkene from NEt2 in (diethylamido)dihydridoantimony, in the gas", "ligands": {"NEt2": "diethylamido", "NHEt": "ethylamido"}, "about": "Each species is calculated as one uncharged molecule in vacuum, in its lowest form found, whatever its form in a real solid, liquid or vapour. Molecules are chosen to fill series, and some have never been made.", "series": ["Loss of an alkene from NEt2 in MH2(NEt2), in the gas", "Loss of an alkene from X in SbH2X, in the gas"], "method": {"program": "The DFT code, in Gaussian basis sets, with all electrons and scalar relativity (X2C).", "structures": "Shapes, conformers and spins were searched with the learned potential OrbMol-v2. The lowest few of each spin were then relaxed in PBE0-D3(BJ), which also gave the harmonic vibrations. That used x2c-TZVPPall on C and H, and the energies' basis on other atoms.", "energies": "Single points on those structures, each with a search for lower electronic states, in x2c-TZVPPall (quadruple zeta from K on) with added diffuse functions, and with no counterpoise correction. Open shells are unrestricted, and so is a singlet where that lowers it. Each species has the spin that is lowest in ωB97M-V, which is the main method. ωB97M(2) is a double hybrid.", "CCSD(T)": "On restricted Hartree–Fock orbitals, in x2c-TZVPPall, plus MP2's change on going to x2c-QZVPPall with added diffuse functions. Hf to Hg instead have cc-pwCVTZ-PP and cc-pwCVQZ-PP, with core potentials. The valence is correlated, with any shells just under it, and the rest is frozen. It isn't extrapolated to a complete basis.", "thermal_terms": "An ideal gas at 1 bar, of rigid rotors with PBE0-D3(BJ)'s unscaled harmonic vibrations. The entropy of modes under about 100 cm⁻¹ is damped by Grimme's formula. Only one conformer counts, so entropies and free energies of floppy molecules are rough. All the methods share these terms, and the spin–orbit shift.", "charges_and_bond_orders": "Intrinsic charges and spin populations come from the DFT code's own form of intrinsic atomic orbitals, and bond orders are Wiberg–Mayer indices in similar orbitals.", "spin_orbit_coupling": "Its shift is that of self-consistent two-component PBE0, in a triple-zeta basis with spin–orbit core potentials on heavy atoms. A light degenerate radical has its first-order lowering instead, and a free F, Cl or Br atom has its hydride's shift plus that lowering (an atom's from the DFT code's built-in PBE atom)."}, "check_against_measurements": "This kind of step is unchecked, as the check had no such case. On 16 measured enthalpies of reductive elimination (of H2, CH4, SiH4 or a halogen, mostly from groups 13 and 14), ωB97M-V is off by a mean of 11 kJ/mol (3.7%), and passes the marks that were set beforehand.", "check_of_the_search": "Of 139 random reactions that were searched again, with 2.5 times the effort and other random starts, 0 of 263 species and 2 of 32 saddles came out over 4 kJ/mol lower. The largest fall in a barrier was 41 kJ/mol (13%). The reaction enthalpies moved by a mean of 0.1 kJ/mol (0.04%). That leaves out 1 whose repeat hadn't ended.", "products_less_reactants": {"enthalpy_at_298_K_kJ_per_mol": {"ωB97M-V": 71.3, "PBE0-D3(BJ)": 84.7, "r²SCAN-D4": 74.8, "ωB97M(2)": 73.8, "CCSD(T)": 69.3}, "agreement": "The 5 values agree on its sign. They span 15 kJ/mol, or 22% of ωB97M-V's.", "its_parts_kJ_per_mol": {"ωB97M-V electronic energy": 81.3, "spin–orbit shift": 0.0, "PBE0-D3(BJ) zero-point energy": -13.7, "heating to 298 K": 3.6}, "PBE0-D3(BJ)_entropy_at_298_K_J_per_mol_K": 165, "ωB97M-V_Gibbs_energy_at_1_bar_kJ_per_mol": {"298 K": 22, "500 K": -12, "700 K": -46}, "D3(BJ)_dispersion's_part_of_PBE0's_value_kJ_per_mol": 14.5}, "barrier": {"path": "One step, in the reactant's spin, in which a hydrogen moves from the alkyl group's second carbon to the ligand's donor atom, whose bond to that group breaks. No other mechanism was searched, and one may be faster.", "search": "It's the lowest found in 32 tries with the learned potential OrbMol-v2, refined in PBE0-D3(BJ). Only the potential's own saddle, which lies close by, was followed downhill to both sides.", "check_against_measurements": "This kind of step is unchecked, as the check had no such case. A check on 9 measured activation energies (of β-hydride elimination from alkyls of B, Al and Ga, and of the decay of SiH4, Si2H6 and GeH4) missed its marks, as only 5 gave a saddle in PBE0. With ωB97M-V added for such saddles, 9 of the same cases give one, and ωB97M-V is off by a mean of 10 kJ/mol (6.3%), and most on Si2H6, whose saddle lies under its products. Its changes between like molecules are 83% off, and too few are clear for a verdict.", "from_the_separate_reactants_to_the_saddle_without_tunnelling": {"enthalpy_at_298_K_kJ_per_mol": {"ωB97M-V": 262.1, "PBE0-D3(BJ)": 245.0, "r²SCAN-D4": 232.6, "ωB97M(2)": 260.0, "CCSD(T)": 253.9}, "agreement": "The 5 values agree on its sign. They span 29 kJ/mol, or 11% of ωB97M-V's.", "its_parts_kJ_per_mol": {"ωB97M-V electronic energy": 278.1, "spin–orbit shift": -0.2, "PBE0-D3(BJ) zero-point energy": -15.6, "heating to 298 K": -0.2}, "PBE0-D3(BJ)_entropy_at_298_K_J_per_mol_K": -1, "ωB97M-V_Gibbs_energy_at_1_bar_kJ_per_mol": {"298 K": 262, "500 K": 262, "700 K": 262}, "D3(BJ)_dispersion's_part_of_PBE0's_value_kJ_per_mol": -0.8}, "saddle_in_PBE0-D3(BJ)": {"imaginary_wavenumber_cm⁻¹": 1222, "breaking": [{"bond": "C–H", "length_Å": 1.667, "order": 0.3}, {"bond": "N–C", "length_Å": 1.542, "order": 0.88}], "forming": [{"bond": "N–H", "length_Å": 1.164, "order": 0.56}], "moving_hydrogen's_intrinsic_charge_e": 0.27, "centre's_intrinsic_charge_e": 0.47, "atoms_Å": "Sb 0.000 0.000 0.000; H 1.073 -0.376 1.277; H 0.704 -1.186 -1.009; C -2.140 -3.570 0.013; C -2.195 -2.170 -0.480; N -1.418 -1.483 0.662; C -2.354 -0.984 1.692; C -1.656 -0.578 2.970; H -1.186 -2.584 0.961; H -3.074 -4.005 0.355; H -1.550 -4.258 -0.586; H -1.648 -1.981 -1.408; H -3.181 -1.707 -0.555; H -2.938 -0.157 1.280; H -3.043 -1.810 1.890; H -1.012 0.293 2.832; H -1.042 -1.395 3.353; H -2.394 -0.323 3.732"}}, "rates": {"method": "Transition-state theory for this one path, with no tunnelling or recrossing. It's capped where the step or its reverse would outrun the collisions of hard spheres 5 Å across. It's the forward rate alone, in the high-pressure limit, so a small molecule at a reactor's pressure can be far slower, and a surface far faster. The rates aren't checked against measurements, and an error of 10 kJ/mol changes one 8-fold at 300 °C. The methods share their entropies, whose error can be tenfold too, and isn't in the spread.", "200 °C": {"log10_of_the_rate_per_s": {"ωB97M-V": -16.0, "PBE0-D3(BJ)": -14.1, "r²SCAN-D4": -12.7, "ωB97M(2)": -15.8, "CCSD(T)": -15.1}, "spread_across_methods_in_powers_of_ten": 3.3, "in_ωB97M-V": {"set_by": "the saddle", "ΔH_kJ_per_mol": 262, "log10_of_the_prefactor_of_exp(−ΔH/RT)_per_s": 13.0}}, "300 °C": {"log10_of_the_rate_per_s": {"ωB97M-V": -10.8, "PBE0-D3(BJ)": -9.3, "r²SCAN-D4": -8.2, "ωB97M(2)": -10.7, "CCSD(T)": -10.1}, "spread_across_methods_in_powers_of_ten": 2.7, "in_ωB97M-V": {"set_by": "the saddle", "ΔH_kJ_per_mol": 262, "log10_of_the_prefactor_of_exp(−ΔH/RT)_per_s": 13.1}}, "400 °C": {"log10_of_the_rate_per_s": {"ωB97M-V": -7.2, "PBE0-D3(BJ)": -5.9, "r²SCAN-D4": -4.9, "ωB97M(2)": -7.1, "CCSD(T)": -6.6}, "spread_across_methods_in_powers_of_ten": 2.3, "in_ωB97M-V": {"set_by": "the saddle", "ΔH_kJ_per_mol": 262, "log10_of_the_prefactor_of_exp(−ΔH/RT)_per_s": 13.1}}}, "species": [{"species": "SbH2(NEt2)", "name": "(diethylamido)dihydridoantimony", "formula": "C4H12NSb", "spin": "singlet", "starts_relaxed": {"by the learned potential": 40, "by DFT, until clearly higher": 3}, "in_PBE0-D3(BJ)": {"bonds_to_the_centre": [{"ligand": "H", "count": 1, "distances_Å": {"Sb–H": 1.711}, "bond_order": 0.95, "relaxed_force_constant_N_per_m": 222, "ligand's_intrinsic_charge_e": -0.11}, {"ligand": "H", "count": 1, "distances_Å": {"Sb–H": 1.726}, "bond_order": 0.93, "relaxed_force_constant_N_per_m": 206, "ligand's_intrinsic_charge_e": -0.13}, {"ligand": "NEt2", "count": 1, "distances_Å": {"Sb–N": 2.036}, "bond_order": 0.88, "relaxed_force_constant_N_per_m": 246, "ligand's_intrinsic_charge_e": -0.32}], "angles_degrees": {"H–Sb–H": [90], "H–Sb–N": [96, 98]}, "centre's_charge_e": {"intrinsic": 0.56, "Bader": 1.19}, "dipole_moment_D": 0.72, "highest_filled_level_eV": -6.19, "orbital_gap_eV": 5.72, "zero_point_energy_kJ_per_mol": 399.8, "entropy_at_298_K_J_per_mol_K": 399, "strongest_harmonic_infrared_bands_[cm⁻¹,km/mol]": [[1220, 63], [1885, 189], [1952, 180], [2955, 59], [3128, 73]], "atoms_Å": "Sb 0.000 0.000 0.000; H 0.795 -0.975 1.159; H 1.314 -0.224 -1.097; C -2.164 -0.432 -2.810; C -2.391 -0.964 -1.401; N -1.216 -1.470 -0.712; C -0.646 -2.653 -1.332; C 0.223 -3.465 -0.395; H -3.101 -0.078 -3.245; H -1.760 -1.202 -3.470; H -1.461 0.406 -2.803; H -2.835 -0.175 -0.786; H -3.129 -1.775 -1.437; H -1.489 -3.276 -1.657; H -0.071 -2.417 -2.241; H -0.321 -3.709 0.519; H 1.130 -2.926 -0.116; H 0.528 -4.394 -0.880"}}, {"species": "SbH2(NHEt)", "name": "(ethylamido)dihydridoantimony", "formula": "C2H8NSb", "spin": "singlet", "starts_relaxed": {"by the learned potential": 32, "by DFT, until clearly higher": 3}, "in_PBE0-D3(BJ)": {"bonds_to_the_centre": [{"ligand": "H", "count": 1, "distances_Å": {"Sb–H": 1.713}, "bond_order": 0.96, "relaxed_force_constant_N_per_m": 222, "ligand's_intrinsic_charge_e": -0.11}, {"ligand": "H", "count": 1, "distances_Å": {"Sb–H": 1.728}, "bond_order": 0.93, "relaxed_force_constant_N_per_m": 206, "ligand's_intrinsic_charge_e": -0.14}, {"ligand": "NHEt", "count": 1, "distances_Å": {"Sb–N": 2.027}, "bond_order": 0.9, "relaxed_force_constant_N_per_m": 256, "ligand's_intrinsic_charge_e": -0.33}], "angles_degrees": {"H–Sb–H": [90], "H–Sb–N": [93, 98]}, "centre's_charge_e": {"intrinsic": 0.58, "Bader": 1.2}, "dipole_moment_D": 0.82, "highest_filled_level_eV": -6.75, "orbital_gap_eV": 6.01, "zero_point_energy_kJ_per_mol": 251.9, "entropy_at_298_K_J_per_mol_K": 346, "strongest_harmonic_infrared_bands_[cm⁻¹,km/mol]": [[532, 72], [1148, 88], [1880, 215], [1944, 167], [2966, 53]], "atoms_Å": "Sb 0.000 0.000 0.000; H -0.186 -1.692 0.195; H -1.340 0.019 -1.091; C 2.461 -1.093 -3.437; C 1.216 -0.989 -2.580; N 1.472 -0.215 -1.376; H 3.278 -1.549 -2.876; H 2.789 -0.104 -3.770; H 2.270 -1.695 -4.328; H 0.389 -0.578 -3.179; H 0.898 -1.988 -2.269; H 1.890 0.679 -1.597"}}, {"species": "C2H4", "name": "ethylene", "formula": "C2H4", "smiles": "C=C", "spin": "singlet"}], "run_times": ["search over shapes, conformers and spins, with the learned potential OrbMol-v2, 3 runs (6 to 18 atoms): 14 to 119 s each on 4 vCPUs (AMD EPYC).", "PBE0-D3(BJ) relaxations and vibrations, in the DFT code (18 atoms): 263 s on 8 vCPUs (AMD EPYC).", "single points in four functionals, with PBE0's charges and bond orders, in the DFT code, 2 runs (18 atoms): 84 to 138 s each on 8 vCPUs (AMD EPYC).", "PBE0-D3(BJ) relaxations and vibrations, in the DFT code, 2 runs (6 to 12 atoms): 10 to 216 s each on 4 vCPUs (AMD EPYC).", "single points in four functionals, with PBE0's charges and bond orders, in the DFT code, 2 runs (6 to 12 atoms): 17 to 98 s each on 4 vCPUs (AMD EPYC).", "PBE0 single points without and with spin–orbit coupling, in the DFT code, 4 runs (6 to 18 atoms): 3 to 17 s each on 4 vCPUs (AMD EPYC).", "CCSD(T) in a triple-zeta basis, and MP2 in a quadruple-zeta one, in the DFT code, 3 runs (12 to 18 atoms): 35 to 255 s each on 16 vCPUs (AMD EPYC).", "CCSD(T) in a triple-zeta basis, and MP2 in a quadruple-zeta one, in the DFT code (6 atoms): 5 s on 4 vCPUs (AMD EPYC).", "search for the saddle point, with the learned potential OrbMol-v2 (18 atoms): 529 s on 4 vCPUs (AMD EPYC).", "PBE0-D3(BJ) saddle search and vibrations, in the DFT code (18 atoms): 104 s on 8 vCPUs (AMD EPYC)."]}